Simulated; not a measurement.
{"formula": "CeSc2WO8", "space_group": "Cmmm", "property": "effective masses", "method": {"name": "r²SCAN without spin–orbit coupling or phonons, as the bare bands' conductivity masses, averaged over each edge's carriers at 300 K", "program": "The DFT code and BoltzTraP2 26.3.1"}, "notes": ["A carrier's mass is the harmonic mean over directions.", "The distance to the next band is the least at one k-point, among the states within 0.1 eV of the edge.", "A density-of-states mass gives the effective density of states at 300 K, and can lie under the conductivity mass where a band isn't parabolic.", "Spin–orbit coupling on its heavy atoms can change the masses markedly.", "Values are capped at 50 mₑ. A heavier mass is only rough, and the interpolation's noise can make it far too light.", "Coordinates of k are in the reciprocal axes of the conventional cell.", "The remaining notes are on the crystal's structure and ground state.", "The gap in r²SCAN is typically 20 to 30% too narrow, by our tests.", "With spin–orbit coupling a gap in r²SCAN is usually too narrow, so it needn't be nearer the real one than the gap without."], "caution": "Some of these results are doubtful; see the notes after them.", "values": {"electron_mass_mₑ": "over 50", "electron_masses_by_direction_mₑ": {"along c": 49, "along b": 49, "along a": "over 50"}, "electron_density_of_states_mass_mₑ": 32, "effective_density_of_conduction_states_at_300_K_per_cm3": 4.4e+21, "conduction_bottom_at": "zone-boundary point k = (0, 1, 0.5)", "distance_to_the_next_conduction_band_eV": 0.0, "hole_mass_mₑ": 1.2, "hole_masses_by_direction_mₑ": {"along a": 0.53, "along c": 2.2, "along b": 11}, "hole_density_of_states_mass_mₑ": 2.4, "effective_density_of_valence_states_at_300_K_per_cm3": 9.5e+19, "valence_top_at": "zone-boundary point k = (0, 1, 0.5)", "distance_to_the_next_valence_band_eV": 0.12}, "structure": {"cell": {"a": 6.733, "b": 6.811, "c": 6.61}, "sites": [["Ce", "2a", 0, 0, 0], ["Sc", "4l", 0, 0.5, 0.2569], ["W", "2d", 0, 0, 0.5], ["O", "4g", 0.3143, 0, 0], ["O", "4h", 0.2867, 0, 0.5], ["O", "8n", 0, 0.1918, 0.2877]], "relaxed_in": "r²SCAN", "starting_structure": "a calculated one from the Alexandria database"}, "ground_state": {"method": "r²SCAN", "program": "dft", "energy_above_hull_meV_per_atom": 67, "magnetic_order": "none"}, "notes_on_the_results": {"notes": ["Electrons, whose edge lies at the zone-boundary point k = (0, 1, 0.5): 48.9 mₑ along c, 49.3 along b and 120 along a, with a harmonic mean of 62. Their density-of-states mass, with all bands and valleys, is 31.5 mₑ. At the edge's own wavevector, the next band lies 0.05 eV higher. Among the states within 0.1 eV of the edge, that vertical distance falls to zero.", "HSE06 puts the conduction bottom at zone-boundary point k = (0, 0, 0.5), so the electrons' masses may differ from these.", "The gap of these bands, 2.07 eV, is well under HSE06's with spin–orbit coupling, 3.56, so their edges may be other states than the real ones, or have other shapes.", "The conduction band may be cerium's 4f, which r²SCAN misplaces."], "on_the_method": {"known_error": "We have no test on bands as narrow as its electrons', whose masses depend strongly on the functional, and whose real carriers often hop as small polarons."}}, "run_times": {"this_property": ["r²SCAN single point with band energies (12 atoms, 72 k-points, bands at 75 k-points): 14 s on 4 vCPUs (Intel Xeon).", "r²SCAN single point with band energies, 4 runs (12 atoms, 72 k-points): from 7 s (bands at 280 k-points) to 18 s (bands at 256 k-points) on 16 vCPUs, summing to 42 s.", "BoltzTraP2, band interpolation and Boltzmann transport (12 atoms, 7 bands, 575 irreducible k-points): 9 s on 4 vCPUs (AMD EPYC).", "Together these used 13 vCPU-minutes."]}}